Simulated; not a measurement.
{"formula": "Sc8Fe2Ag", "space_group": "Imm2", "property": "plasma frequency and Fermi velocity", "method": {"name": "r²SCAN", "program": "The DFT code and BoltzTraP2 26.3.1", "known_error": "In our tests on 28 metals, its plasma frequencies missed the measured ones by 13% in the median and were mostly too high, most of all in the magnets Fe and FeSn, at 1.7 and 2.6 times the measured."}, "notes": ["BoltzTraP2 interpolated the bands from 684 irreducible k-points. The sums over the Fermi surface are at 300 K, without spin–orbit coupling. The plasma frequency is Drude's, unscreened. All electrons are taken to have one mean free path λ, which isn't calculated. Correlations that make electrons heavier are left out.", "These are the figures of the magnetic order that is given, and can change much with that order.", "The remaining notes are on the crystal's structure and ground state.", "r²SCAN puts the magnetic metals Cr, Fe and Co too low in energy beside many of their compounds, so one that has been made can seem unstable, most of all where that element is among its competing phases.", "r²SCAN can give a metal moments that are too large, or that the real one lacks, and can choose the wrong order."], "structure": {"cell": {"a": 4.825, "b": 14.583, "c": 6.523}, "sites": [["Sc", "2a", 0, 0, 0], ["Sc", "2b", 0, 0.5, 0.2117], ["Sc", "4d", 0, 0.1619, 0.6269], ["Sc", "4d", 0, 0.2098, 0.0974], ["Sc", "4d", 0, 0.3876, 0.7822], ["Fe", "4d", 0, 0.3335, 0.4026], ["Ag", "2a", 0, 0, 0.4154]], "relaxed_in": "r²SCAN", "starting_structure": "a calculated one from the Alexandria database"}, "values": {"plasma_frequency_eV": 1.44, "rms_fermi_velocity_1e5_m_per_s": 1.47, "resistivity_times_mean_free_path_1e-16_ohm_m2": 37.3, "lowest_plasma_frequency_eV": 0.89, "highest_plasma_frequency_eV": 2.02, "resistivity_times_mean_free_path_along_best_axis_1e-16_ohm_m2": 19.3, "resistivity_times_mean_free_path_along_worst_axis_1e-16_ohm_m2": 84.8}, "ground_state": {"method": "r²SCAN", "program": "dft", "energy_above_hull_meV_per_atom": 82, "magnetic_order": "antiferromagnetic"}, "notes_on_the_results": {"notes": ["The plasma frequency is 2.02 eV along a, 1.14 along c and 0.89 along b, with a root mean square of 1.44. On their own k-mesh, these sums have 0.77 states per eV and atom at the Fermi level.", "The resistivity times λ is 19.3 × 10⁻¹⁶ Ω m² along a, 58.9 along c and 84.8 along b, with a harmonic mean of 37.3."]}, "run_times": {"this_property": ["r²SCAN single point with band energies, 5 runs (11 atoms, 432 k-points, spin-polarised): from 72 s (bands at 94 k-points) to 2.1 min (bands at 684 k-points) on 16 vCPUs (AMD EPYC), summing to 8.0 min.", "BoltzTraP2, band interpolation and Boltzmann transport, 3 runs (11 atoms, 14 bands): from 6 s (94 irreducible k-points) to 7 s (684 irreducible k-points) on 4 vCPUs (AMD EPYC), summing to 20 s.", "Together these used 2.1 vCPU-hours."]}}